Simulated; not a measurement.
{"formula": "Ti2IrPt", "space_group": "Cmmm", "property": "orbital make-up of the electronic states", "method": {"name": "r²SCAN, with Löwdin's projections of the states", "program": "our DFT code", "known_error": "In our tests on 61 crystals, our DFT code and VASP agreed within 0.05 eV on a centre and 1 point on a share nine times in ten, but another choice of orbitals often changes a share by 10 to 60% of itself, and typically moves a centre by 0.1 eV, or by 0.3 for an early metal's d and 0.7 for a metal's p."}, "notes": ["Our DFT code projects the states on free atoms' orbitals, made orthogonal by Löwdin's method, and our own script averages over energy, so counts and shares are approximate.", "A shell's centre is the mean energy of the middle 80% of its filled states, over all its element's atoms, and its marks are the means around their 10% and 90% points. Its count includes its share of the bonds, so a formally empty shell has one too.", "Energies are from the Fermi level, and states are counted down to −12 eV, or −17 for Ti 3d. A shell may have gaps between its marks, so its centre is a mean and needn't be a level. Weight in a distant band can pull a mark far out, and the centre too.", "Densities of states are of both spins, and are converged to about 5%, except beside narrow peaks and in dips. Those at the Fermi level are averaged over about 0.1 eV, so beside a steep edge they take in its tail.", "The rest of the states lies in shells that aren't named, such as most elements' outer s, or in no orbital, as between the atoms. Most metals' empty p shells aren't projected on, so their neighbours' counts and shares take in part of that weight.", "These states are calculated without spin–orbit coupling, which would split Ir 5d and Pt 5d."], "caution": "The crystal's structure or ground state is in some doubt; see the notes after the results.", "values": {"filled_shells": {"Ti 3d": {"electrons_per_atom": 2.8, "centre_eV": -2.34, "lower_mark_eV": -5.4, "upper_mark_eV": -0.2}, "Ir 5d": {"electrons_per_atom": 8.0, "centre_eV": -3.24, "lower_mark_eV": -5.2, "upper_mark_eV": -1.5}, "Pt 5d": {"electrons_per_atom": 8.9, "centre_eV": -4.36, "lower_mark_eV": -5.8, "upper_mark_eV": -2.3}}, "states_at_the_fermi_level_per_eV_per_atom": 0.7, "mean_states_per_eV_per_atom_in_ranges_from_the_fermi_level": {"−1.5 to 0 eV": 0.74, "−0.3 to 0 eV": 0.87, "0 to 0.3 eV": 0.66, "0 to 1.5 eV": 0.95}, "shares_at_the_fermi_level_percent": {"Ti 3d": 70, "Ir 5d": 9, "Pt 5d": 7, "the rest": 13}, "states_at_the_fermi_level_per_eV_per_atom_of_its_element": {"Ti 3d": 0.98, "Ir 5d": 0.25, "Pt 5d": 0.21}}, "structure": {"cell": {"a": 5.719, "b": 7.376, "c": 2.867}, "sites": [["Ti", "4e", 0.25, 0.25, 0], ["Ir", "2c", 0.5, 0, 0.5], ["Pt", "2d", 0, 0, 0.5]], "relaxed_in": "r²SCAN", "starting_structure": "a calculated one from the Alexandria database"}, "ground_state": {"method": "r²SCAN", "program": "our DFT code", "energy_above_hull_meV_per_atom": 40, "magnetic_order": "antiferromagnetic"}, "notes_on_the_results": {"notes": ["Within 1.5 eV of the Fermi level the density of states, per eV and atom and averaged over about 0.1 eV, is highest (1.54) at +1.45 eV. Within 1.5 eV of the Fermi level it is lowest (0.59) at −0.90 eV.", "The remaining notes are on the crystal's structure and ground state.", "DFT often gives a metal weak moments that the real one lacks, so this one's may not be real."]}, "run_times": {"this_property": ["Our DFT code, r²SCAN single point with density of states (8 atoms, 360 k-points, 2,484-point k-mesh for the density of states, spin-polarised): 65 s on 16 vCPUs (Intel Xeon)."]}}